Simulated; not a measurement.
{"formula": "AgAuSn2Se4", "space_group": "Fmm2", "property": "Mössbauer parameters", "of": {"nucleus": "119Sn"}, "method": {"name": "r²SCAN+rVV10", "program": "dft", "known_error": "In our tests its isomer shifts missed 27 measured ones by 0.12 mm/s on average, and its splittings were typically a quarter off, and too large for tin(II)."}, "notes": ["The parameters are for atoms at rest. Velocities are for the γ ray of 23.87 keV. The splitting has the sign of eQVzz, for the excited level's tabulated quadrupole moment Q of −132 mb (Stone, IAEA, INDC(NDS)-0833, 2021).", "The isomer shift is against CaSnO₃ or SnO₂, from the density at the nucleus by a straight line that is fitted to the measured shifts of 27 sites. How well it ranks similar crystals hasn't been tested.", "Spin–orbit coupling is left out, which can move the gradients at and beside Au and Sn. In our tests it moved some heavy elements' by next to nothing, and Bi's in Bi₂Se₃ by over half.", "Where the asymmetry is near 1, the signs and Vzz's axis say little."], "structure": {"cell": {"a": 8.162, "b": 9.914, "c": 10.677}, "sites": [["Ag", "4a", 0, 0, 0], ["Au", "4a", 0, 0, 0.4528], ["Sn", "8b", 0.25, 0.25, 0.2281], ["Se", "8c", 0, 0.2463, 0.3927], ["Se", "8d", 0.2369, 0, 0.6414]], "relaxed_in": "r²SCAN+rVV10", "starting_structure": "a calculated one from the Alexandria database"}, "values": {"sites": {"Sn": {"isomer_shift_mm_per_s": 2.6, "quadrupole_splitting_mm_per_s": 0.44, "Vzz_1e21_V_per_m2": -4.67, "asymmetry": 0.95, "Vzz_axis": "along b"}}}, "ground_state": {"method": "r²SCAN+rVV10", "program": "dft", "energy_above_hull_meV_per_atom": 172, "magnetic_order": "none"}, "notes_on_the_results": {"notes": ["By Löwdin's projections, Sn's valence shell holds 1.57 s and 1.96 p electrons, of which the p orbital along the axis of Vzz holds 0.67 electrons, and the two across it 0.64 each on average. These counts move charge from anions to cations, so they compare only between sites with like neighbours, and to about 0.03 electron. In our tests an imbalance of under 0.2 electron followed the gradient poorly. In a few test crystals an s electron was worth about +3.6 mm/s of shift, and a p electron −0.4."]}, "run_times": {"this_property": ["r²SCAN+rVV10 single point with electric field gradients, 2 runs (8 atoms): 23 s (10×10×10 k-mesh) and 37 s (13×13×13 k-mesh) on 16 vCPUs (AMD EPYC).", "r²SCAN+rVV10 single point (8 atoms, 432 k-points): 22 s on 16 vCPUs (AMD EPYC).", "Together these used 22 vCPU-minutes."]}}